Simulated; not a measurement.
{"formula": "YVMnSi2", "space_group": "I-4m2", "property": "Bader charges", "method": {"name": "r²SCAN, with Bader's analysis of the density", "program": "our DFT code", "known_error": "In our tests on over 100 crystals, our DFT code's and VASP's mean charges of an element differed by 0.01 e in the median, and by about 0.3 e at most, in perchlorates, where our DFT code's match a calculation with all the electrons."}, "notes": ["A Bader charge is not an oxidation state: in a salt it's usually smaller, and in an alloy it also counts how the atoms share the space.", "Our own script averages the atoms' charges, and gives any maximum of the density on a bond between two like atoms of a non-metal or metalloid to those atoms.", "Electrons between the atoms, as in an electride, count as an atom's unless the density has a maximum there.", "The remaining notes are on the crystal's structure and ground state.", "r²SCAN can give a metal moments that are too large, or that the real one lacks, and can choose the wrong order."], "structure": {"cell": {"a": 3.959, "c": 10.742}, "sites": [["Y", "2a", 0, 0, 0], ["V", "2c", 0, 0.5, 0.25], ["Mn", "2d", 0, 0.5, 0.75], ["Si", "4e", 0, 0, 0.3886]], "relaxed_in": "r²SCAN", "starting_structure": "a calculated one from the Alexandria database"}, "values": {"mean_charges_e": {"Y": 1.67, "V": 0.79, "Mn": 0.13, "Si": -1.29}, "mean_basin_volumes_Å3": {"Y": 15.1, "V": 12.3, "Mn": 14.4, "Si": 21.2}}, "ground_state": {"method": "r²SCAN", "program": "our DFT code", "energy_above_hull_meV_per_atom": 18, "magnetic_order": "ferrimagnetic"}, "run_times": {"this_property": ["Our DFT code, r²SCAN single point with Bader charges (5 atoms, 972 k-points, spin-polarised): 42 s on 4 vCPUs (AMD EPYC)."]}}